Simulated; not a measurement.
{"formula": "Y3Ir2Sn4", "space_group": "C2/m", "property": "Mössbauer parameters", "of": {"nucleus": "193Ir"}, "method": {"name": "r²SCAN", "program": "dft", "known_error": "These runs use's own PAW data, which differ from the ground state's."}, "notes": ["Spin–orbit coupling is left out, which can move the gradients at and beside Ir and Sn. In our tests it moved some heavy elements' by next to nothing, and Bi's in Bi₂Se₃ by over half."], "structure": {"cell": {"a": 11.425, "b": 4.503, "c": 8.657, "beta": 107.72}, "sites": [["Y", "2a", 0, 0, 0], ["Y", "4i", 0.3639, 0, 0.3136], ["Ir", "4i", 0.3006, 0, 0.6205], ["Sn", "4i", 0.0812, 0, 0.3878], ["Sn", "4i", 0.3017, 0, 0.9268]], "relaxed_in": "r²SCAN", "starting_structure": "a guess, made by putting other elements into a known structure and scaling its cell"}, "values": {"sites": {"Ir": {"isomer_shift_mm_per_s": -0.59, "quadrupole_splitting_mm_per_s": 2.06, "Vzz_1e21_V_per_m2": 12.5, "asymmetry": 0.65, "Vzz_axis": "towards a neighbouring Sn"}}}, "ground_state": {"method": "r²SCAN", "program": "dft", "energy_above_hull_meV_per_atom": 88, "magnetic_order": "none"}, "notes_on_the_results": {"notes": ["The parameters are for atoms at rest. Velocities are for the γ ray of 73 keV. The splitting has the sign of eQVzz, for the ground level's tabulated quadrupole moment Q of +751 mb (Stone, IAEA, INDC(NDS)-0833, 2021).", "By Löwdin's projections in the DFT code, Ir's d orbitals hold 8.17 electrons, and dxy + dx²−y² − (dxz + dyz)/2 − dz² is +0.05, with z along the axis of Vzz. These counts move charge from anions to cations, so they compare only between sites with like neighbours, and to about 0.03 electron. A positive imbalance makes Vzz more positive, but uneven p orbitals, which aren't counted, often outweigh it.", "The isomer shift is against Ir metal, from the density at the nucleus by a straight line that is fitted to the measured shifts of 7 sites. So few sites make the known error itself unsure, and five of them are complex ions, which we calculated in salts of our own choice."]}, "run_times": {"this_property": ["r²SCAN single point with electric field gradients (9 atoms, 1,920 k-points): 42 s on 16 vCPUs (Intel Xeon).", "r²SCAN single point with electric field gradients on a coarser k-mesh as a check (9 atoms, 972 k-points): 2.4 min on 4 vCPUs (Intel Xeon).", "r²SCAN single point (9 atoms, 480 k-points): 23 s on 16 vCPUs (Intel Xeon).", "Together these used 27 vCPU-minutes."]}}